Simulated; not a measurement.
{"formula": "Ag2SnTeSe2", "space_group": "Cmc2_1", "property": "point defect", "of": {"defect": "Te on Se's site"}, "method": {"name": "DD-RSH-CAM supercell at one k-point, with the atoms held where r²SCAN+rVV10 left them after a search in PBEsol, and corrected for its size", "program": "VASP 6.6.1, with our DFT code for the band gap and the permittivities, and pydefect 0.10.1 for the correction"}, "notes": ["Those differ slightly, which adds to the error of any difference between the runs, and can by itself fail a check.", "An electron that might trap itself beside it wasn't sought. Only the nearest neighbours are listed, so longer bonds may be left out.", "The remaining notes are on the crystal's structure and ground state.", "The ground state's two gaps alone don't show whether spin–orbit coupling has inverted the bands.", "r²SCAN+rVV10 puts Cu's and Ag's filled d levels too high, so such a compound's gap is typically 0.6 to 1.1 eV too narrow, and can close."], "caution": "Some of these results are doubtful; see the notes after them.", "structure": {"cell": {"a": 12.781, "b": 7.557, "c": 7.246}, "sites": [["Ag", "8b", 0.1724, 0.1549, 0], ["Sn", "4a", 0, 0.3161, 0.4534], ["Te", "4a", 0, 0.3271, 0.8446], ["Se", "8b", 0.1682, 0.1672, 0.3611]], "relaxed_in": "r²SCAN+rVV10", "starting_structure": "a calculated one from the Alexandria database"}, "values": {"host_band_gap_eV": 0.98, "stable_charges": [0], "transition_levels": []}, "ground_state": {"method": "r²SCAN+rVV10", "program": "our DFT code", "energy_above_hull_meV_per_atom": 61, "magnetic_order": "none"}, "notes_on_the_results": {"notes": ["Charges from +2 to −2 were calculated, in a supercell of 48 atoms whose images lie 10.5 Å apart. There, at one mean-value k-point, away from Γ, VASP relaxed 16 defect structures with PBEsol, and then, with r²SCAN+rVV10, the best at each charge that the defect held. A relaxation stops, often at its first step in the second functional, once it is predicted to gain under 4 meV more in the first or 8 meV in the second, and that gain is counted. One that runs out of steps may have up to 50 meV left. The size correction (after Kumagai and Oba) uses a static permittivity of 10.7 to 12.9 by axis, from our DFT code's perturbation theory with r²SCAN. That functional gives this crystal a direct gap of only 0.27 eV, so the permittivity is a rough one, from a coarse k-mesh that avoids the points of high symmetry.", "VASP then ran DD-RSH-CAM on one of the defect's structures and on the perfect cell, with the atoms held. Those are the states that were stable in r²SCAN or might become so, and the hybrid hasn't tested any other charge. The valence-band top is the perfect cell's highest level, moved by r²SCAN's step from its k-point to the true top, and the gap of 1.0 eV is DD-RSH-CAM's by our DFT code. These values leave out spin–orbit coupling, which narrows the ground state's gap by 0.09 eV. DD-RSH-CAM's share of exact exchange falls from 100% at short range to 9% at long range, which is the inverse of the crystal's electronic permittivity, and is half way between at 0.4 Å.", "The defect is neutral at every Fermi level, with no level found in the gap. No positive state was found to be stable in the gap. No negative state was found to be stable in the gap.", "Counting from the valence-band top, the study from r²SCAN+rVV10's energies, in HSE06's gap of 0.7 eV, has no level in the gap.", "At a charge of 0, it has 1 Sn at 2.71 Å and 3 Ag at 2.74 Å, where Se had 1 Sn at 2.52 Å and 3 Ag at 2.63 Å."], "on_the_method": {"known_error": "This sort of defect wasn't checked systematically, but donors' levels deeper than 0.1 eV were 0.4 eV from measured ones on average, and anion vacancies' 0.2 eV."}}, "run_times": {"this_property": ["Our DFT code, r²SCAN DFPT permittivity and Born charges with their ground state (12 atoms, 5×5×5 k-mesh, further k-points of its own for the field's response): 10 min on 4 vCPUs (Intel Xeon 6975P-C).", "Our DFT code, RPA@r²SCAN dielectric matrix at one q-point with its ground state (12 atoms, 2 k-points, 1,460 empty bands, 150 eV screening cutoff): 41 s on 16 vCPUs (AMD EPYC).", "Our DFT code, DD-RSH-CAM single point, 2 runs (12 atoms, 60 k-points): 4.2 to 5.5 min each on 16 vCPUs (AMD EPYC).", "Our DFT code, DD-RSH-CAM's screened stand-in single point with band energies, 2 runs (12 atoms, 60 k-points): 5.1 min (bands at 2 k-points) and 6.3 min (bands at 5 k-points) on 16 vCPUs (AMD EPYC).", "Our DFT code, r²SCAN single point, 2 runs (12 atoms): 8 s (36 k-points) and 26 s (5×5×5 k-mesh) on 4 vCPUs.", "Our DFT code, r²SCAN single point with band energies, 3 runs (12 atoms, 72 k-points): from 17 s (bands at 4 k-points) to 1.8 min (bands at 76 k-points) on 4 vCPUs (Intel Xeon), summing to 2.4 min.", "Our DFT code, HSE06 single point with band energies, 2 runs (12 atoms, 60 k-points): 3.6 min (bands at 2 k-points) and 4.6 min (bands at 5 k-points) on 16 vCPUs (AMD EPYC).", "Our DFT code, HSE06 single point (12 atoms, 60 k-points): 3.1 min on 16 vCPUs (AMD EPYC).", "Our DFT code, r²SCAN single point with band energies (12 atoms, 64 k-points, bands at 4 k-points): 22 s on 4 vCPUs (AMD EPYC).", "Our DFT code, r²SCAN DFPT permittivity and Born charges with their ground state (12 atoms, 3×3×3 k-mesh): 4.0 min on 16 vCPUs (AMD EPYC).", "Our DFT code, r²SCAN DFPT Γ-point phonons with their ground state (12 atoms, 3×3×3 k-mesh): 17 min on 16 vCPUs (AMD EPYC).", "pydefect, finite-size charge corrections, 14 runs: 2 to 3 s each on 4 vCPUs (AMD EPYC), summing to 34 s.", "Its runs, timed or not, include those on the perfect crystal, and the semilocal search for the defect's structures."]}}